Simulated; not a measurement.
{"property": "capture of carriers at a defect's level", "host": "monoclinic HfO₂", "formula": "HfO2", "space_group": "P2_1/c", "defect": "Si on a site of Hf next to a vacancy of O", "symbol": "Si_Hf–v_O", "level": "(+2/+1)", "lies_on": "site 2 of O's 2 kinds (3 Hf at a mean 2.08 Å in the crystal)", "series": ["Capture at the levels of Si_Hf–v_O in monoclinic HfO₂", "Capture at the (+2/+1) level of Si_Hf in monoclinic HfO₂, alone and with a neighbouring defect", "Capture at the (+2/+1) level of v_O in monoclinic HfO₂, alone and with a neighbouring defect"], "method": "Every value is calculated by DFT, and not measured, in our plane-wave PAW DFT code. Each is under its method's name: the screened hybrid HSE06; DD-r²SCAN, which is r²SCAN with a share of 1/ε∞ = 0.22 of unscreened exact exchange; the middle-range hybrid HISS; or plain r²SCAN, whose gap is too narrow. The cell has 144 sites, on r²SCAN's lattice, with one mean-value k-point and smooth cutoffs centred on 510 eV (HSE06 and HISS) and 540 eV (DD-r²SCAN and r²SCAN). Each charge's start came from a search of many sites, shapes and spins in r²SCAN and HSE06, on an earlier build. HSE06 relaxed those starts. To find two states that a downhill path joins, one charge's structure is then given the other charge and relaxed. Each method relaxed both states at those spins, and followed each along the line through the minima, with closed shells kept unpolarised. Lower electronic states were searched for at both minima's structures, and not at the other points. The points take a looser SCF tolerance than the default, which moved a test's energy by under 0.2 meV. Where the carrier leaves its orbital on the defect, the difference of the two curves is extended as a straight line. Levels have Kumagai and Oba's correction (Phys. Rev. B 89, 195205), and count from that method's own band edges. The ions beyond the cell are added, as a second vibration that a point charge displaces, to the relaxation energies, Huang–Rhys factors, light, barriers and cross-sections. Cross-sections follow Alkauskas, Yan and Van de Walle (Phys. Rev. B 90, 075202), on each method's anharmonic curves. All take HSE06's electron–phonon coupling with the bands within 26 meV of the edge, uncorrected for the cell's charge, and a point charge's Sommerfeld factor at HSE06's harmonic mean mass. That analysis is by our own code. There is no spin–orbit coupling, dispersion term, vibrational entropy or narrowing of the gap by vibrations.", "lab_check": {"result": "This kind missed most of the marks that were set before it was compared with measurements. Only its levels passed. The figures are HSE06's, mostly for Si, Ge and GaN, and no gate oxide or silicon nitride was checked.", "levels": "Passed in HSE06 and DD-r²SCAN, and missed in the other two. 55 of 57 were found, and missed by 0.13 eV on average (10% of the gap), and by up to 0.67. DD-r²SCAN's missed by 0.13, HISS's by 0.18 and r²SCAN's by 0.28. Differences within a host missed by 0.14 eV, which is 90% of their mean size, though those over 0.2 eV had the right sign in 93% of pairs. The only three in oxides (Ga₂O₃ and ZnO) were all about 0.4 eV too shallow (34 to 71% of their depth). HSE06's gaps of GaN and AlN are 8% too narrow, and the other hybrids' 5 to 16% too wide. Oxides' gaps may be further off.", "relaxation_energies": "Missed. 20 were too large by 0.17 eV on average (53% of the measured mean), as an offset and not a factor, and the other hybrids' were larger still. In GaN about 0.07 eV of that comes from how the measured ones are defined. Changes within a host were good to 28%, and those over 0.1 eV had the right sign in 96% of pairs. Ten phonon energies were 37% too low, largely as they leave out the ions beyond the cell.", "light": "Missed. All 16 energies were too low, by 0.45 eV on average (17%; DD-r²SCAN's missed by 12% and HISS's by 11%) and by up to 1.3 in ZnO, though changes over 0.2 eV within a host all had the right sign. Ten widths in GaN were within 11% on average, but their order was unreliable.", "cross_sections": "Missed badly. 30 of 44 got a value. The 16 that release under three times their relaxation energy were off by a median factor of 10, and by up to 10⁵. The other 14 were off by a median factor of about 6,000, and by up to 10¹⁰ or more, nearly all too low, as were all 7 at attractive centres.", "barriers": "Missed. The cross-sections' own had a value for only 11, which missed by 0.02 eV on average, or as much as their size. Of the 16 classical barriers on the curves, 8 were under 0.1 eV, and the rest were 0.12 to 2.3 eV. So a high barrier or a small cross-section here doesn't show that the real capture is slow."}, "known_error": "A random sample, of 69 levels of 25 defects, was repeated in HSE06 in a cell about twice as large, at one k-point. In gaps over 2 eV the levels moved by 0.3% of the gap on average, the relaxation energies by 1.5% of their mean and the barriers by 5% of theirs. In narrower gaps those were 1.3%, 7% and 27%, the last mostly in a few cases. Cross-sections typically moved under twofold, but at worst by over 10⁵ (in Ge). By the later, fuller set of those repeats, about one in nine distances between the minima, and one in seven Huang–Rhys factors, moved by 10% or more. Searching 26 crossings in all coordinates changed their barriers by about 20% of their mean, and lowered 5 by over 0.1 eV. In a small cell, VASP's HSE06 repeated 172 sums of the two relaxation energies to 0.3% of their mean in the wider gaps, and to 0.5% in the narrower. In one more it ended in another electronic state, and was 55% higher. A barrier that rests on an extended curve is rough. Searching 61 defects again, with three times the random moves, found a lower state at 7 of their 183 stable charges (4%).", "definitions": "Q is the mass-weighted distance along the straight line from the higher charge's minimum (x = 0) to the lower's (x = 1). A charge's relaxation energy is its energy at the other's structure above its own minimum. Its phonon energy is from the cell's curvature along Q about that minimum, and its Huang–Rhys factor counts the phonons in its relaxation. A barrier on the curves is the least classical energy at which the two states meet, with the carrier at its band's edge. Tunnelling or a crossing off the line can make a real activation energy far lower, and a repulsive centre's field adds to it. Marcus's is (released − λ)²/4λ, for the mean relaxation energy λ, where the two are within twofold. A capture is inverted if it releases more than the final charge's relaxation energy. Light's energies are vertical ones, between the level and that band's edge. They're given where they lie in the gap and both charges keep the carrier on the defect, and don't show that it glows. A width is at half height, for a Gaussian. It takes one vibration along the line for all those in the cell, and so is narrower than they would give wherever soft and stiff ones both take part. A cross-section is for direct capture by many phonons alone, into one final structure, and is the coefficient over √(3kT/m), with the density-of-states mass. It leaves out capture through excited or hydrogen-like states, other vibrations, Auger capture and light, so a real one can be far larger. The carrier is taken to be in its band, though many oxides trap holes by themselves. A host's atom between the sites, with an empty site beside it, has sometimes just swung aside by about 1 Å, with its bonds whole. A small v is a vacancy.", "notes_with_values_in_HSE06_unless_they_name_another_method": ["In this host HSE06 traps a hole with no defect, about 0.11 eV from its band's edge. So a defect binds one only by as much as its level is deeper than that.", "Some of these results are doubtful; see the notes after them."], "band_gap_eV": {"HSE06": 5.72, "DD-r²SCAN": 6.58, "HISS": 6.58, "r²SCAN": 4.59}, "level_above_valence_band_eV": {"HSE06": 4.28, "DD-r²SCAN": 4.7, "HISS": 4.91, "r²SCAN": 3.45}, "distance_between_the_minima_u½Å": {"HSE06": 4.84, "DD-r²SCAN": 4.93, "HISS": 4.9, "r²SCAN": 4.82}, "longest_move_of_an_atom_Å": {"HSE06": 0.41, "DD-r²SCAN": 0.42, "HISS": 0.41, "r²SCAN": 0.41}, "part_of_each_relaxation_energy_from_ions_beyond_the_cell_eV": 0.28, "states": [{"charge": 2, "net_spin_μB": 0, "structure_in_HSE06": "One O lies between the sites, with 1 Si at 1.69 Å, 2 Hf at 2.15 to 2.67 Å and 2 O at 2.59 to 2.61 Å. One Si lies 0.31 Å from a 7-fold site of Hf, with 4 O at 1.66 to 1.70 Å. A 3-fold site of O is empty, 1.58 Å from the O and 2.20 Å from the Si. A 4-fold site of O is empty, 1.04 Å from the O and 2.44 Å from the Si. The two empty sites are 2.53 Å apart. Those two atoms are 1.69 Å apart.", "relaxation_energy_eV": {"HSE06": 1.44, "DD-r²SCAN": 1.5, "HISS": 1.54, "r²SCAN": 1.37}, "phonon_energy_meV": {"HSE06": 21, "DD-r²SCAN": 21, "HISS": 22, "r²SCAN": 20}, "Huang_Rhys_factor": {"HSE06": 59.0, "DD-r²SCAN": 61.0, "HISS": 62.0, "r²SCAN": 57.0}}, {"charge": 1, "net_spin_μB": 1, "structure_in_HSE06": "One Si lies on a 7-fold site of Hf, with 4 O at 1.66 to 1.71 Å. A 3-fold site of O is empty, 2.24 Å from the Si.", "relaxation_energy_eV": {"HSE06": 1.28, "DD-r²SCAN": 1.36, "HISS": 1.4, "r²SCAN": 1.17}, "phonon_energy_meV": {"HSE06": 21, "DD-r²SCAN": 21, "HISS": 22, "r²SCAN": 20}, "Huang_Rhys_factor": {"HSE06": 51.0, "DD-r²SCAN": 54.0, "HISS": 55.0, "r²SCAN": 47.0}}], "electron_capture": {"reaction": "Si_Hf–v_O(+2) + e⁻ → Si_Hf–v_O(+1)", "centre": "attractive", "energy_released_eV": {"HSE06": 1.44, "DD-r²SCAN": 1.88, "HISS": 1.66, "r²SCAN": 1.13}, "barrier_rests_on_an_extended_curve_in": "HSE06, DD-r²SCAN and HISS", "barrier_on_the_curves_eV": {"HSE06": 0.01, "DD-r²SCAN": 0.07, "HISS": 0.02, "r²SCAN": 0.0}, "Marcus's_barrier_eV": {"HSE06": 0.0, "DD-r²SCAN": 0.04, "HISS": 0.01, "r²SCAN": 0.0}, "emitted_light_eV": {"HSE06": 0.16, "DD-r²SCAN": 0.52, "HISS": 0.26}, "absorbed_light_that_frees_the_carrier_eV": {"HSE06": 2.88, "DD-r²SCAN": 3.37, "HISS": 3.2, "r²SCAN": 2.5}, "doubts_on_the_cross_section": "The coupling along the line is very weak, as it is where symmetry forbids it, so other vibrations, or a band just past the edge, may carry the capture. An attractive centre often captures much faster through its hydrogen-like states.", "direct_multiphonon_cross_section_at_300_K_cm²": {"HSE06": 3.3e-15, "DD-r²SCAN": 6.1e-16, "HISS": 2.5e-15, "r²SCAN": 4.3e-15}, "its_range_among_the_hybrids_in_decades": 0.7, "in_HSE06": {"coupling_eV_per_u½Å": 0.0017, "coupling_taken_at": "Si_Hf–v_O(+1)", "Sommerfeld_factor_at_300_K": 21.0, "coefficient_at_300_K_cm³_per_s": 3.1e-08, "cross_section_cm²": {"150 K": 6.7e-15, "450 K": 2.1e-15}, "its_activation_energy_near_300_K_eV": -0.03}}, "hole_capture": {"reaction": "Si_Hf–v_O(+1) + h⁺ → Si_Hf–v_O(+2)", "centre": "repulsive", "energy_released_eV": {"HSE06": 4.28, "DD-r²SCAN": 4.7, "HISS": 4.91, "r²SCAN": 3.45}, "barrier_on_the_curves_eV": {"DD-r²SCAN": "over 2.5", "HISS": "over 2.5"}, "Marcus's_barrier_eV": {"HSE06": 1.57, "DD-r²SCAN": 1.88, "HISS": 2.02, "r²SCAN": 0.94}, "emitted_light_eV": {"HSE06": 2.84, "DD-r²SCAN": 3.21, "HISS": 3.37, "r²SCAN": 2.08}, "its_width_at_0_K_eV": {"HSE06": 0.5, "DD-r²SCAN": 0.51, "HISS": 0.52, "r²SCAN": 0.49}, "absorbed_light_that_frees_the_carrier_eV": {"HSE06": 5.56, "DD-r²SCAN": 6.06, "HISS": 6.31}, "doubts_on_the_cross_section": "The coupling along the line is very weak, as it is where symmetry forbids it, so other vibrations, or a band just past the edge, may carry the capture.", "direct_multiphonon_cross_section_at_300_K_cm²": {"HSE06": "under 1e-24", "DD-r²SCAN": "under 1e-24", "HISS": "under 1e-24", "r²SCAN": "under 1e-24"}, "in_HSE06": {"coupling_eV_per_u½Å": 0.001, "coupling_taken_at": "Si_Hf–v_O(+2)", "Sommerfeld_factor_at_300_K": 0.0014}}, "agreement_between_methods": {"the_level_lies": {"in the gap's upper half": "HSE06, DD-r²SCAN, HISS and r²SCAN"}, "the_lower_barrier_on_the_curves_is": {"the electron's": "HSE06, DD-r²SCAN, HISS and r²SCAN"}, "the_electron's_capture_is": {"inverted": "HSE06, DD-r²SCAN and HISS", "not inverted": "r²SCAN"}, "the_hole's_capture_is": {"inverted": "HSE06, DD-r²SCAN, HISS and r²SCAN"}, "range_of_λ_among_the_hybrids_as_percent_of_its_mean": 8}, "atoms_in_HSE06": {"orbital_that_takes_the_carrier": "By Löwdin's projections at x = 0.5 and one k-point, which can make like atoms differ, it has 41% on Hf2 (mostly d) and 30% on Hf1 (mostly d), and 3% on the half of the atoms that is furthest from the defect.", "bonds_and_near_distances_that_change_most_Å_from_+2_to_+1": ["Hf3–O1 2.999 → 2.531", "Hf2–Hf1 4.129 → 3.781", "O10–Hf1 2.111 → 2.292", "Hf1–Si1 3.652 → 3.500", "Hf2–O12 2.122 → 2.215", "Hf4–O1 2.669 → 2.577", "Hf2–O11 2.025 → 2.112", "Hf1–O1 2.149 → 2.228", "Hf2–Si1 3.363 → 3.327"], "shortest_distances_between_a_vacancy's_neighbours_Å": ["Hf–Si 3.36 → 3.33 (3.31 in the perfect crystal)", "Hf–Si 3.65 → 3.50 (3.41 in the perfect crystal)", "Hf–Hf 4.13 → 3.78 (3.91 in the perfect crystal)"], "columns": "atom | place at x = 0, in Å from the defect's middle | move to x = 1, in Å | moments at x = 0 and 1, in μB | Bader charges likewise", "nearest_atoms": ["O1 | -0.31 0.14 0.12 | -0.32 0.07 -0.24 | 0.00 0.04 | -1.58 -1.59", "Si1 | 0.57 -0.64 -1.10 | -0.09 0.03 -0.03 | 0.00 0.04 | 3.29 3.28", "O2 | 1.82 -1.55 -0.49 | -0.09 0.02 -0.03 | 0.00 0.02 | -1.55 -1.56", "O3 | 1.42 0.65 -1.73 | -0.04 0.02 0.00 | 0.00 0.01 | -1.55 -1.55", "O4 | -0.26 -1.72 -2.11 | -0.04 -0.01 -0.05 | 0.00 0.00 | -1.56 -1.56", "Hf1 | -0.19 1.61 1.68 | 0.12 -0.12 -0.07 | 0.00 0.32 | 2.76 2.49", "Hf2 | 2.88 -1.13 1.30 | -0.15 0.10 -0.01 | 0.00 0.34 | 2.74 2.46", "Hf3 | -1.95 2.04 -1.52 | 0.07 -0.08 0.07 | 0.00 0.01 | 2.76 2.77", "Hf4 | -2.36 -1.15 1.26 | 0.00 0.01 -0.02 | 0.00 0.01 | 2.76 2.76", "O5 | -0.88 2.89 0.20 | 0.06 -0.01 0.03 | 0.00 0.00 | -1.42 -1.41", "O6 | 0.70 0.69 3.34 | -0.04 0.10 0.13 | 0.00 0.03 | -1.38 -1.38", "O7 | -0.96 0.62 -2.71 | 0.00 0.00 -0.08 | 0.00 0.00 | -1.38 -1.37", "O8 | -1.72 0.43 2.56 | 0.06 -0.02 -0.04 | 0.00 0.00 | -1.41 -1.42", "O9 | -0.96 -2.38 0.38 | 0.02 0.02 -0.01 | 0.00 0.00 | -1.35 -1.36", "O10 | -1.20 3.06 2.83 | 0.01 0.00 0.01 | 0.00 0.01 | -1.40 -1.40", "O11 | 4.25 -2.20 0.25 | -0.07 0.04 -0.02 | 0.00 0.01 | -1.38 -1.40", "O12 | 3.92 -2.12 2.86 | -0.04 0.03 0.00 | 0.00 0.01 | -1.40 -1.41"]}, "curves_in_HSE06": {"columns": "x | Q in u½Å | the cell's energy in eV above its own minimum, of Si_Hf–v_O(+2) | of Si_Hf–v_O(+1). Brackets mark a point that the curve leaves out, as one charge's electrons are changing their state there or before it, and a dash one that wasn't obtained.", "points": ["-1.36 | -6.57 | 2.617 | –", "-1.02 | -4.93 | 1.416 | –", "-0.68 | -3.31 | 0.614 | –", "-0.34 | -1.66 | 0.149 | (1.414)", "0.00 | 0.00 | 0.000 | 0.996", "0.25 | 1.21 | 0.075 | 0.602", "0.50 | 2.42 | 0.296 | 0.282", "0.75 | 3.63 | 0.657 | 0.074", "1.00 | 4.84 | 1.157 | 0.000", "1.35 | 6.52 | 2.093 | 0.159", "1.67 | 8.07 | 3.227 | 0.625", "1.97 | 9.56 | 4.623 | 1.432", "2.27 | 11.01 | 6.341 | 2.642"]}, "host_crystal": {"primitive_cell_Å": ["5.1136 0.0000 -0.0068", "0.0000 5.1816 0.0000", "-0.8647 0.0000 5.2237"], "supercell_matrix": [[-1, 2, -1], [1, 2, 1], [2, -1, -1]], "nearest_image_Å": 12.4, "means_over_directions_in_r²SCAN": {"optical_permittivity": 4.55, "static_permittivity": 17.6, "mean_longitudinal_optical_phonon_meV": 83}, "masses_of_one_band_and_valley_in_HSE06": {"electron": {"density_of_states": 1.6, "harmonic_mean": 1.3}, "hole": {"density_of_states": 3.1, "harmonic_mean": 2.7}}}, "notes_on_the_results": {"notes_with_values_in_HSE06_unless_they_name_another_method": ["Si_Hf–v_O(+1) is never the lowest charge (a negative U), by at least 0.26 eV: +2 and 0 are equal at 4.02 eV from the valence band's edge."]}, "run_times": ["HSE06 relaxation and search for lower electronic states in our DFT code, 3 runs (143 atoms): 28 to 40 s each on one H100.", "HSE06 in our DFT code: both charges' relaxations, the points of both curves, and the searches for lower electronic states (143 atoms): 212 s on one H100.", "HSE06 relaxation of the perfect supercell, and band edges in the primitive cell, in our DFT code (144 atoms): 19 s on one H200.", "HSE06 electron–phonon couplings with the band edges in our DFT code (143 atoms): 154 s on one H100.", "DD-r²SCAN in our DFT code: both charges' relaxations, the points of both curves, and the searches for lower electronic states (143 atoms): 257 s on one H100.", "DD-r²SCAN relaxation of the perfect supercell, and band edges in the primitive cell, in our DFT code (144 atoms): 17 s on one H200.", "HISS in our DFT code: both charges' relaxations, the points of both curves, and the searches for lower electronic states (143 atoms): 260 s on one H100.", "HISS relaxation of the perfect supercell, and band edges in the primitive cell, in our DFT code (144 atoms): 49 s on one H200.", "r²SCAN in our DFT code: both charges' relaxations, the points of both curves, and the searches for lower electronic states (143 atoms): 1,101 s on 32 vCPUs (AMD EPYC 9755).", "r²SCAN relaxation of the perfect supercell, and band edges in the primitive cell, in our DFT code (144 atoms): 20 s on 32 vCPUs (AMD EPYC)."]}